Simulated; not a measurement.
{"formula": "Sr", "space_group": "Fm-3m", "property": "the elastic constants, and the bulk, shear and Young's moduli", "method": {"name": "small strains, starting from the crystal as relaxed in BLYP", "program": "our DFT code", "run_in": "BLYP", "as_run": ["Our DFT code strained the relaxed crystal, in BLYP."], "in_general": "The cell is strained slightly along each independent direction, its atoms are relaxed, and the elastic constants are read from the stresses, in the ground state's own method and magnetic order. The moduli are Hill's means for a dense polycrystal at 0 K. They say how a perfect crystal gives at first, and nothing of when it yields or breaks. Our DFT code, VASP or ABINIT gives the forces and stresses, and our own scripts fit the constants to them. Outside our DFT code they also relax the atoms, and they correct VASP's stress for its cutoff."}, "notes": ["Our DFT code strained the relaxed crystal, in BLYP."], "caution": "Some of these results are doubtful; see the notes after them.", "values": {"bulk_modulus_in_GPa": 11, "shear_modulus_in_GPa": 6, "Young's_modulus_in_GPa": 16}, "structure": {"cell": {"a": 6.076}, "sites": [["Sr", "4a", 0, 0, 0]], "relaxed_in": "BLYP", "starting_structure": "a measured one from the Crystallography Open Database"}, "notes_on_the_results": {"notes": ["Elastic constants in GPa (atoms relaxed under strains of about 2%): C₁₁ = 13.6, C₁₂ = 9.2, C₄₄ = 12.8.", "A polycrystal, by Hill's mean: bulk modulus 10.7 GPa, shear modulus 6.4 GPa, Young's modulus 16.1 GPa, Poisson's ratio 0.25. The crystal is so anisotropic that the mean is only a rough guide, since Reuss's and Voigt's bounds put the shear modulus between 4.3 and 8.5 GPa."]}, "run_times": {"this_calculation": ["Our DFT code, BLYP relaxation in a fixed cell for the elastic constants, 2 runs (1 atom, 19×19×19 k-mesh, 1 step): 5 to 15 s each on 4 vCPUs."]}}